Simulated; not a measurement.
{"formula": "MnC10O2N8H8", "space_group": "P-1", "property": "relaxed structure and formation energy", "method": {"name": "r²SCAN+rVV10", "program": "dft", "known_error": "On molecular and organic crystals with hydrogen in our tests, none with a Hubbard U, it put 14 formation energies 0.1 eV per atom below their measured enthalpies, and made volumes 5% too small, on average. Its competing phases and elements may have used one too. Put on one zero, their energies agreed within 0.13 meV per atom in nine of ten, but about one magnetic run in fifty ended in another state."}, "notes": ["DFT took every step of the relaxation. No distortion of lower symmetry was looked for, except any that an order of spins or orbitals brings, so the crystal may be unstable against one.", "The hull is built from a list of measured and predicted phases of these elements, in the same method. Most of those were relaxed by a learned potential and then loosely by DFT, which in a few left the potential's cell as it was.", "In our tests the cohesive energies of 22 transition metals missed by 0.4 eV per atom on average, and a compound carries its elements' errors in proportion.", "The formation energy leaves out zero-point energy, which matters with so much hydrogen.", "An organic compound can lie far above the hull and still keep, since its bonds change only over high barriers.", "A label such as C1 counts that element's sites, in the structure's order.", "The formation energy is relative to antiferromagnetic δ-Mn (lower in r²SCAN+rVV10 than its usual form), graphite, O₂ molecules, N₂ molecules and H₂ molecules.", "Our list of phases has no other structure of this formula, so none was compared.", "Its gap is called direct or indirect in the zone of the magnetic cell, which is twice as large as the crystal's primitive cell and folds its bands.", "Without a U, the gap in r²SCAN+rVV10 of a compound with moments on an open d shell can be several times too narrow.", "r²SCAN+rVV10 can choose the wrong magnetic order, or give one to a crystal that really has none."], "caution": "Some of these results are doubtful; see the notes after them.", "structure": {"cell": {"a": 6.227, "b": 7.045, "c": 7.578, "alpha": 70.08, "beta": 81.09, "gamma": 89.63}, "sites": [["Mn", "1a", 0, 0, 0], ["C", "2i", 0.136, 0.488, 0.3414], ["C", "2i", 0.1798, 0.3936, 0.522], ["C", "2i", 0.2569, 0.8792, 0.6408], ["C", "2i", 0.2786, 0.4841, 0.1678], ["C", "2i", 0.289, 0.915, 0.3266], ["O", "2i", 0.0968, 0.3122, 0.846], ["N", "2i", 0.0483, 0.4049, 0.6781], ["N", "2i", 0.1979, 0.9095, 0.7824], ["N", "2i", 0.2563, 0.977, 0.1695], ["N", "2i", 0.3382, 0.8319, 0.4947], ["H", "2i", 0.1881, 0.4283, 0.0813], ["H", "2i", 0.4136, 0.3879, 0.2064], ["H", "2i", 0.3234, 0.3082, 0.5487], ["H", "2i", 0.342, 0.6373, 0.081]], "relaxed_in": "r²SCAN+rVV10", "before_relaxation": {"source": "a measured one from the Crystallography Open Database", "space_group": "P-1", "cell": {"a": 6.503, "b": 7.287, "c": 7.557, "alpha": 70.18, "beta": 80.99, "gamma": 86.81}, "sites": [["Mn", "1a", 0, 0, 0], ["C", "2i", 0.1302, 0.4855, 0.3422], ["C", "2i", 0.1714, 0.3883, 0.5247], ["C", "2i", 0.2642, 0.8732, 0.6435], ["C", "2i", 0.2679, 0.4744, 0.1695], ["C", "2i", 0.2882, 0.8996, 0.3344], ["O", "2i", 0.0906, 0.3077, 0.849], ["N", "2i", 0.044, 0.4023, 0.6786], ["N", "2i", 0.1995, 0.9087, 0.7784], ["N", "2i", 0.2425, 0.9582, 0.1839], ["N", "2i", 0.3516, 0.821, 0.4999], ["H", "2i", 0.2099, 0.5521, 0.0582], ["H", "2i", 0.2793, 0.3413, 0.1732], ["H", "2i", 0.2903, 0.3112, 0.542], ["H", "2i", 0.4035, 0.5228, 0.1654]]}}, "values": {"formation_energy_eV_per_atom": -0.014, "energy_above_hull_meV_per_atom": 371, "cohesive_energy_eV_per_atom": 4.96, "band_gap_eV": 1.5, "gap_is_direct": true, "least_direct_gap_eV": 1.5, "density_g_per_cm3": 1.76, "volume_Å3_per_atom": 10.63, "magnetic_order": "antiferromagnetic", "kind_of_order_is_decided_in_this_method": true, "net_moment_μB_per_formula_unit": 0.0, "dimensions_of_bonding": 2, "is_polar": false, "nearest_neighbours_Å": {"C–H": 1.08, "C–N": 1.17, "O–N": 1.3, "Mn–O": 2.15}, "neighbours": {"Mn": "2 O at 2.15 Å and 4 N at 2.17 Å [MnO₂N₄ octahedron, angles 85 to 95°]", "C1": "1 N at 1.37 Å and 2 C at 1.37 and 1.48 Å", "C2": "1 H at 1.08 Å, 1 N at 1.36 Å and 1 C at 1.37 Å (N–C–C 122°)", "C3 and C5": "2 N at 1.17 to 1.29 Å (173 to 174° apart)", "C4": "3 H at 1.09 Å and 1 C at 1.48 Å", "O": "1 N at 1.30 Å and 1 Mn at 2.15 Å (N–O–Mn 122°)", "N1": "1 O at 1.30 Å and 2 C at 1.36 and 1.37 Å", "N2 and N3": "1 C at 1.17 Å and 1 Mn at 2.17 Å (C–N–Mn 142 to 162°)", "N4": "2 C at 1.29 Å (124° apart)", "H1, H2, H3 and H4": "1 C at 1.08 to 1.09 Å"}, "lowest_mixture_of_other_formulas": [{"formula": "C3H6N6", "space_group": "P2_1/c", "share_of_atoms": 0.517, "formation_energy_eV_per_atom": -0.23}, {"formula": "C", "share_of_atoms": 0.23}, {"formula": "NH4CH2O2N", "space_group": "Ibam", "share_of_atoms": 0.126, "formation_energy_eV_per_atom": -0.731, "structure_is_from": "the Materials Project"}, {"formula": "Mn3O4", "space_group": "I4_1/amd", "share_of_atoms": 0.081, "formation_energy_eV_per_atom": -2.125}, {"formula": "N2", "space_group": "P4_2/mnm", "share_of_atoms": 0.046, "formation_energy_eV_per_atom": -0.047, "structure_is_from": "the Materials Project"}], "energy_above_that_mixture_meV_per_atom": 371}, "measured": ["The calculation began from the structure of COD 4504851 (Sun et al., Crystal Growth & Design, 2005, doi:10.1021/cg034223n).", "Measured: volume 11.47 Å³/atom (293 K, diffraction)."], "notes_on_the_results": {"notes": ["Its volume ends 7% smaller than in the measured structure from which it began. The calculation leaves out thermal and zero-point expansion.", "The strongest bonds, judged by their lengths, form layers, and the shortest contact between those is N–H at 2.35 Å. Between atoms other than H it is C–N at 3.06 Å.", "Started from a learned potential's guess instead, DFT ends with 28 of the 29 atoms over 0.15 Å from the places that are given, by up to 1.52 Å for H, in a cell that is strained by up to 31%. That is 52 meV lower for all 29 atoms together, though on another k-mesh."]}, "run_times": {"relaxation_and_ground_state": ["The learned potential PET-OMat, first guess at the structure, which DFT may not use (29 atoms): 24 s on 4 vCPUs (AMD EPYC).", "r²SCAN+rVV10 single point, 28 runs (spin-polarised): from 7 s (29 atoms, 36 k-points, light settings) to 30 s (58 atoms, 18 k-points, light settings) on 16 vCPUs, summing to 5.9 min.", "r²SCAN+rVV10 relaxation, 11 runs (spin-polarised): from 10 s (29 atoms, 24 k-points, 2 steps) to 56 s (58 atoms, 24 k-points, 11 steps) on 16 vCPUs (AMD EPYC), summing to 6.0 min.", "r²SCAN+rVV10 single point with band energies, 4 runs (58 atoms, 72 k-points, spin-polarised): from 41 s (bands at 15 k-points) to 70 s (bands at 104 k-points) on 16 vCPUs (AMD EPYC), summing to 3.7 min.", "Together these used 4.2 vCPU-hours."]}}